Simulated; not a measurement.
{"formula": "ZnGaAsS", "space_group": "R3m", "property": "quasiparticle band gap", "method": {"name": "G₀W₀ from r²SCAN, without phonons or spin–orbit coupling, but for the values that name the coupling", "program": "dft", "known_error": "In our tests on 44 semiconductors without heavy atoms, none an oxide, G₀W₀ from r²SCAN missed the measured band gap by 0.15 eV on average, and was more often too wide."}, "notes": ["For the gap with spin–orbit coupling, each band edge is moved as the coupling moves it in r²SCAN.", "The DFT code gives the quasiparticle levels, and our own scripts extrapolate them in plane waves and k-points and interpolate them onto a denser mesh of k-points."], "structure": {"cell": {"a": 3.922, "c": 19.163}, "sites": [["Zn", "3a", 0, 0, 0], ["Ga", "3a", 0, 0, 0.4974], ["As", "3a", 0, 0, 0.8732], ["S", "3a", 0, 0, 0.3748]], "relaxed_in": "r²SCAN", "starting_structure": "a calculated one, made by putting other elements into a structure from the Materials Project or the Crystallography Open Database and relaxing it with the learned potential PET-OMat"}, "values": {"band_gap_eV": 2.15, "gap_type": "direct", "valence_top_at": "Γ", "conduction_bottom_at": "Γ", "least_direct_gap_eV": 2.15, "numerical_error_eV": 0.06, "quasiparticle_weight_at_valence_top": 0.79, "quasiparticle_weight_at_conduction_bottom": 0.8, "gap_between_the_same_states_in_r²SCAN_eV": 1.49, "gap_between_the_same_states_with_bare_exchange_eV": 7.1, "band_gap_with_spin_orbit_eV": 2.05, "least_direct_gap_with_spin_orbit_eV": 2.05}, "ground_state": {"method": "r²SCAN", "program": "dft", "energy_above_hull_meV_per_atom": 40, "band_gap_eV": 1.49, "magnetic_order": "none"}, "notes_on_the_results": {"notes": ["On 196 k-points, with the screening and the empty bands cut off at 100 eV, G₀W₀'s gap is an unconverged 2.10 eV. Extrapolating the mesh, from 128 and 196 points, changes that by +0.02 eV. Extrapolating the basis, by runs with harder PAW files and cutoffs of up to 400 eV on a coarser mesh, and by a remainder that is fitted to higher cutoffs in small cells, changes it by +0.03 eV. The numerical error is about ±0.06 eV, mostly from the basis."]}, "run_times": {"this_property": ["G₀W₀@r²SCAN quasiparticle energies with their ground state, 5 runs (4 atoms): from 6 s (4 k-points, 216 bands, 100 eV screening cutoff) to 28 s (4 k-points, 1,577 bands, 400 eV screening cutoff) on 4 vCPUs (AMD EPYC), summing to 78 s.", "G₀W₀@r²SCAN quasiparticle energies with their ground state (4 atoms, 196 k-points, 216 bands, 100 eV screening cutoff): 15 s on 16 vCPUs (AMD EPYC).", "r²SCAN single point with band energies (4 atoms, 108 k-points, bands at 41 k-points): 5 s on 4 vCPUs (AMD EPYC 9R45).", "r²SCAN+SOC single point with band energies (4 atoms, 108 k-points, with a search for the band edges over many further k-points): 8 s on 4 vCPUs (AMD EPYC 9R45).", "Together these used 10 vCPU-minutes."]}}